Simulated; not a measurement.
{"formula": "TiPd", "space_group": "Pmma", "property": "Raman spectrum", "method": {"name": "harmonic modes at Γ, from force constants by displacements in r²SCAN", "program": "The DFT code, with our own scripts for the modes and their symmetries", "known_error": "In our tests on 8 metals, half of 23 measured Raman lines were met within 2.1%, but three were 13 to 15% off."}, "notes": ["The lines' areas aren't calculated.", "Scattering by magnons is left out.", "The k-points can move a metal's low modes far: in our tests a denser mesh raised one by half in one metal, and made a large imaginary one real in another.", "Wavevectors q are in the reciprocal axes of the conventional cell.", "The remaining notes are on the crystal's structure and ground state.", "A real form can lie above another if it is made at high pressure or temperature. DFT can also misrank two forms, as r²SCAN puts rutile above anatase, and hcp Co above bcc.", "r²SCAN can give a metal moments that are too large, or that the real one lacks, and can choose the wrong order."], "caution": "Some of these results are doubtful; see the notes after them.", "structure": {"cell": {"a": 4.504, "b": 2.84, "c": 4.856}, "sites": [["Ti", "2e", 0.25, 0, 0.1931], ["Pd", "2f", 0.25, 0.5, 0.6824]], "relaxed_in": "r²SCAN", "starting_structure": "a calculated one from the Materials Project"}, "values": {"lines_allowed_by_symmetry": 6, "strongest_line_cm-1": null, "strongest_line_percent_of_area": null, "strongest_line_efficiency_1e-9_per_cm_per_sr": null, "total_efficiency_1e-9_per_cm_per_sr": null, "lines": [{"frequency_cm-1": 76, "symmetry": "B2g", "kinetic_energy_and_motion": "Pd 60%, Ti 40%"}, {"frequency_cm-1": 92, "symmetry": "B3g", "kinetic_energy_and_motion": "Pd 99%"}, {"frequency_cm-1": 102, "symmetry": "B3g", "kinetic_energy_and_motion": "Ti 99%"}, {"frequency_cm-1": 134, "symmetry": "Ag", "kinetic_energy_and_motion": "Pd 78%, Ti 22%"}, {"frequency_cm-1": 215, "symmetry": "Ag", "kinetic_energy_and_motion": "Ti 78%, Pd 22%"}, {"frequency_cm-1": 224, "symmetry": "B2g", "kinetic_energy_and_motion": "Ti 60%, Pd 40%"}], "optical_modes_by_where_symmetry_allows_them": {"Raman": "2Ag + 2B2g + 2B3g", "infrared": "B1u + B2u + B3u"}}, "ground_state": {"method": "r²SCAN", "program": "dft", "energy_above_hull_meV_per_atom": 6, "magnetic_order": "antiferromagnetic", "kind_of_order_is_decided_in_this_method": false}, "notes_on_the_results": {"notes": ["In r²SCAN the crystal has no gap, so any laser would be in resonance.", "Its harmonic spectrum, by frozen waves, leaves it unsettled whether any mode is imaginary. The lowest came out at 15i cm⁻¹ at q = (1/4, 0, 0).", "The remaining notes are on the crystal's structure and ground state.", "The crystal lies 6 meV per atom above another structure of this formula, one built by analogy in space group P31m.", "The magnetic order is undecided, since the lowest states are too close to rank with confidence."]}, "run_times": {"this_property": ["r²SCAN finite-difference Γ-point phonons with their ground state (8 atoms, 720 k-points, spin-polarised): 8.0 min on 16 vCPUs (AMD EPYC)."]}}